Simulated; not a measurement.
{"formula": "TiNi", "space_group": "Pm-3m", "property": "relaxed structure and ground state", "method": {"name": "vdW-DF-cx", "program": "VASP 6.6.1", "in_general": "The crystal is relaxed with density functional theory in VASP, a plane-wave PAW code, using vdW-DF-cx, a nonlocal van der Waals functional, with spin. DFT starts from a learned potential's guess (PET-MAD or PET-OMat) where that lies near the starting structure, and from the starting structure too where the guess goes far. A few collinear magnetic orders are tried wherever a moment survives, and the relaxation keeps the starting symmetry unless such an order lowers it. All this is at 0 K, for perfectly ordered crystals, without zero-point energy, spin–orbit coupling or a Hubbard U. VASP gives the energies, forces and stresses, and our own optimiser moves the atoms and the cell, with the stress corrected for the finite cutoff."}, "structure": {"cell": {"a": 2.975}, "sites": [["Ti", "1a", 0, 0, 0], ["Ni", "1b", 0.5, 0.5, 0.5]], "relaxed_in": "vdW-DF-cx", "starting_structure": "a calculated one from the Materials Project", "before_relaxation": {"space_group": "Pm-3m", "cell": {"a": 2.988}, "sites": [["Ti", "1a", 0, 0, 0], ["Ni", "1b", 0.5, 0.5, 0.5]]}}, "values": {"volume_Å3_per_atom": 13.16, "density_g_per_cm3": 6.72, "formation_energy_eV_per_atom": -0.366, "band_gap_eV": 0.0, "magnetic_order": "none"}, "notes_on_the_results": {"notes": ["Relaxed TiNi: space group Pm-3m, 2 atoms in the primitive cell, 13.16 Å³ per atom, 6.72 g/cm³", "Neighbours: Ti has 8 Ni at 2.58 Å and 6 Ti at 2.97 Å. Ni has 8 Ti at 2.58 Å and 6 Ni at 2.97 Å.", "Formation energy: −0.366 eV per atom, from ω-Ti (space group P6/mmm; vdW-DF-cx puts this form 14 meV per atom lower than hcp Ti) and ferromagnetic fcc Ni (space group Fm-3m).", "Magnetism: no moments. No lower state came from starting with parallel or opposed spins.", "Band gap (vdW-DF-cx): none, so it is a metal. The density of states at the Fermi level, averaged over about 0.1 eV, is 1.36 per eV per atom."]}, "run_times": {"this_calculation": ["VASP, vdW-DF-cx single point, 13 runs (light settings): from 11 s (2 atoms, 1,458 k-points) to 1.9 min (4 atoms, 1,024 k-points, spin-polarised) on 16 vCPUs (AMD EPYC), summing to 11 min.", "The learned potential PET-OMat, finite-difference Hessian to precondition DFT's relaxation, 2 runs (2 atoms): 7 to 8 s each on 4 vCPUs (AMD EPYC).", "VASP, vdW-DF-cx relaxation, 2 runs (2 atoms, 3 steps): 48 s (13×13×13 k-mesh) and 69 s (4,394 k-points) on 16 vCPUs.", "VASP, vdW-DF-cx single point with band energies (2 atoms, 13×13×13 k-mesh, bands at 146 k-points): 39 s on 16 vCPUs (AMD EPYC).", "Together these used 3.6 vCPU-hours."]}}